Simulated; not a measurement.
{"formula": "GeTe", "space_group": "R3m", "property": "relaxed structure and ground state", "method": {"name": "B3LYP", "program": "dft", "in_general": "The crystal is relaxed with density functional theory in a plane-wave PAW code, using B3LYP, a hybrid functional that was fitted to molecules, with a fifth of exact exchange, with spin. DFT starts from a learned potential's guess (PET-MAD or PET-OMat) where that lies near the starting structure, and from the starting structure too where the guess goes far. A few collinear magnetic orders are tried wherever a moment survives, and the relaxation keeps the starting symmetry unless such an order lowers it. All this is at 0 K, for perfectly ordered crystals, without zero-point energy, spin–orbit coupling, a Hubbard U or long-range dispersion forces. Here r²SCAN relaxes each crystal first and searches its magnetic orders. B3LYP then relaxes it again on a coarser k-mesh, and its energy is corrected to the usual mesh by the change that r²SCAN shows between the two. In HSE06, where we tested it, that leaves an error of about 2 meV per atom in an insulator, and up to 20 in a metal. Where both functionals give a crystal no moments and a gap of over 0.15 eV, and r²SCAN shows that the coarser mesh displaces its structure, that is corrected in the same way.", "caveats": ["Spin–orbit coupling, which is left out, may narrow this gap. In our tests on 257 tellurides, pooled over methods from PBE and r²SCAN to hybrids and G₀W₀, it took 0.2 eV off the gap in the median, and up to 0.6."]}, "caution": "Some of these results are doubtful; see the notes after them.", "values": {"volume_Å3_per_atom": 69.33, "density_g_per_cm3": 2.4, "formation_energy_eV_per_atom": -0.07, "band_gap_eV": 2.79, "least_direct_gap_eV": 2.86, "magnetic_order": "none"}, "structure": {"cell": {"a": 4.034, "c": 29.512}, "sites": [["Ge", "3a", 0, 0, 0], ["Te", "3a", 0, 0, 0.3849]], "relaxed_in": "B3LYP", "starting_structure": "a calculated one from the Materials Project", "before_relaxation": {"space_group": "R3m", "cell": {"a": 4.189, "c": 11.037}, "sites": [["Ge", "3a", 0, 0, 0], ["Te", "3a", 0, 0, 0.4634]]}}, "notes_on_the_results": {"notes": ["Relaxed GeTe: space group R3m, 2 atoms in the primitive cell, 69.33 Å³ per atom, 2.40 g/cm³", "Neighbours: Ge has 3 Te at 2.78 Å [GeTe₃ trigonal pyramid]. Te has 3 Ge at 2.78 Å.", "The strongest bonds, judged by their lengths, form layers.", "Formation energy: −0.070 eV per atom, from Ge (space group Fd-3m) and trigonal Te (space group P3_121).", "Magnetism: no moments.", "r²SCAN had relaxed the crystal to 27.98 Å³ per atom.", "Band gap (B3LYP): 2.79 eV, indirect, from a point near k = (0.08, 0.08, 1.33) to the zone-boundary point k = (0, 0, 1.5). At their nearest, the two edges' k-points lie 0.26 Å⁻¹ apart. The least direct gap is 2.86 eV, at the zone-boundary point k = (0, 0, 1.5). Spin–orbit coupling, which is left out, may narrow this gap. In our tests on 257 tellurides, pooled over methods from PBE and r²SCAN to hybrids and G₀W₀, it took 0.2 eV off the gap in the median, and up to 0.6. On this structure r²SCAN's gap is 2.11 eV, and its least direct gap is 2.24 eV. Here k is in the reciprocal axes of the conventional cell."], "on_the_method": {"caveats": ["Its layers, chains or molecules are all but unbound in this functional, so its volume probably depends on where the relaxation stopped."]}}, "run_times": {"this_calculation": ["r²SCAN single point, 3 runs (2 atoms): from 3 s (64 k-points) to 5 s (392 k-points, cell with vacuum) on 4 vCPUs (AMD EPYC), summing to 12 s.", "r²SCAN relaxation, 2 runs (2 atoms): 6 s (7×7×7 k-mesh, 7 steps) and 6 s (9×9×9 k-mesh, 6 steps) on 4 vCPUs (AMD EPYC).", "B3LYP relaxation, 3 runs (2 atoms): from 8 s (64 k-points, 2 steps) to 1.7 min (196 k-points, 38 steps) on 16 vCPUs (AMD EPYC), summing to 3.0 min.", "r²SCAN single point with band energies, 2 runs (2 atoms, 100 k-points): 5 s (bands at 60 k-points) and 5 s (bands at 37 k-points) on 4 vCPUs (AMD EPYC).", "B3LYP single point with band energies (2 atoms, 100 k-points, bands at 5 k-points): 10 s on 16 vCPUs (AMD EPYC).", "Together these used 53 vCPU-minutes."]}}